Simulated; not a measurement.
{"formula": "LaSF", "space_group": "P4/nmm", "property": "elastic stiffness", "method": {"name": "r²SCAN, from the stresses under strains of about 1% with the atoms relaxed, at 0 K", "program": "dft", "known_error": "In our tests of r²SCAN on semiconductors and insulators without moments, the bulk modulus was typically 6% from the measured one (167 crystals), and the shear modulus 4%, mostly too high (57)."}, "notes": ["The constants are the independent ones, in Voigt's notation, with x along a and y in the plane of a and b.", "The first three moduli are a polycrystal's, as Hill's means of Reuss's and Voigt's bounds, and they give the sound speeds and the Debye temperature. The hydrostatic bulk modulus is a single crystal's, in the limit of zero pressure. The minimum conductivity is Cahill's estimate of what vibrations alone would carry in the same solid fully disordered, at high temperature, and isn't the crystal's.", "An elastically stable crystal can still have unstable vibrations.", "The remaining notes are on the crystal's structure and ground state.", "The gap in r²SCAN is typically 20 to 30% too narrow, by our tests."], "caution": "The crystal's structure or ground state is in some doubt; see the notes after the results.", "values": {"bulk_modulus_GPa": 98.7, "shear_modulus_GPa": 47.0, "young_modulus_GPa": 122, "poisson_ratio": 0.29, "elastically_stable": true, "elastic_constants_GPa": {"C11": 162, "C12": 66.9, "C13": 73.1, "C33": 139, "C44": 49.2, "C66": 55.4}, "density_g_per_cm3": 5.51, "hydrostatic_bulk_modulus_GPa": 98.6, "bulk_modulus_bounds_GPa": [98.6, 98.9], "shear_modulus_bounds_GPa": [46.5, 47.5], "universal_anisotropy_index": 0.11, "bulk_over_shear_modulus": 2.1, "young_moduli_along_x_y_z_GPa": [117, 117, 92.4], "linear_compressibilities_along_x_y_z_per_TPa": [3.11, 3.11, 3.92], "longitudinal_sound_speed_km_per_s": 5.41, "transverse_sound_speed_km_per_s": 2.92, "mean_sound_speed_km_per_s": 3.26, "debye_temperature_K": 363, "minimum_lattice_thermal_conductivity_W_per_m_K": 0.88}, "measured": ["Measured: density 5.581 g/cm³ (tetragonal PbFCl type, X-ray density).", "Measured: density 5.54 g/cm³ (tetragonal PbFCl type, 298 K, directly measured, not X-ray)."], "structure": {"origin_choice": 2, "cell": {"a": 4.054, "c": 6.972}, "sites": [["La", "2c", 0.25, 0.25, 0.2299], ["S", "2c", 0.25, 0.25, 0.6517], ["F", "2a", 0.75, 0.25, 0]], "relaxed_in": "r²SCAN", "starting_structure": "a measured one from the Crystallography Open Database"}, "ground_state": {"method": "r²SCAN", "program": "dft", "energy_above_hull_meV_per_atom": 0, "magnetic_order": "none"}, "notes_on_the_results": {"notes": ["The remaining notes are on the crystal's structure and ground state.", "Learned potentials relaxed some other structures of this formula and put them higher, and DFT didn't calculate them, so one may still be lower."]}, "run_times": {"this_property": ["r²SCAN relaxation in a fixed cell for the elastic constants, 4 runs (6 atoms, 150 k-points): from 15 s (3 steps) to 24 s (4 steps) on 4 vCPUs (Intel Xeon), summing to 82 s."]}}